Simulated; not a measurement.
{"formula": "Ni3Rh3Pt2", "space_group": "Pmmm", "property": "relaxed structure and formation energy", "method": {"name": "r²SCAN", "program": "dft", "known_error": "On magnetic metals in our tests, it missed measured formation enthalpies by 0.08 eV per atom and volumes by 2% on average. Its competing phases and elements may have used any of our builds. Put on one zero, their energies agreed within 0.13 meV per atom in nine of ten, but about one magnetic run in fifty ended in another state."}, "notes": ["A learned potential took the relaxation's first steps, and DFT finished it. No distortion of lower symmetry was looked for, except any that an order of spins or orbitals brings, so the crystal may be unstable against one.", "The values with spin–orbit coupling rest on a further run, with no atom moved and the spins started along c. All the others leave it out.", "The hull is built from a list of measured and predicted phases of these elements, in the same method. Most of those were relaxed by a learned potential and then loosely by DFT, which in a few left the potential's cell as it was.", "In our tests the cohesive energies of 22 transition metals missed by 0.4 eV per atom on average, and a compound carries its elements' errors in proportion.", "The states at the Fermi level are averaged over about 0.1 eV.", "A label such as Ni1 counts that element's sites, in the structure's order.", "The formation energy is relative to ferromagnetic fcc Ni, fcc Rh and fcc Pt.", "Our list of phases has no other structure of this formula, so none was compared.", "The magnetic orders were compared without spin–orbit coupling, which is strong on Rh, and can change which is lowest.", "r²SCAN can give a metal moments that are too large, or that the real one lacks, and can choose the wrong order."], "values": {"formation_energy_eV_per_atom": -0.037, "energy_above_hull_meV_per_atom": 35, "cohesive_energy_eV_per_atom": 5.24, "band_gap_eV": 0.0, "states_at_fermi_level_per_eV_per_atom": 1.04, "unenhanced_sommerfeld_coefficient_mJ_per_K2_per_mol_of_atoms": 2.46, "density_g_per_cm3": 13.77, "volume_Å3_per_atom": 13.19, "magnetic_order": "ferromagnetic", "kind_of_order_is_decided_in_this_method": true, "net_moment_μB_per_formula_unit": 5.89, "formation_energy_with_spin_orbit_eV_per_atom": -0.037, "band_gap_with_spin_orbit_eV": 0.0, "states_at_fermi_level_with_spin_orbit_per_eV_per_atom": 1.06, "dimensions_of_bonding": 3, "is_polar": false, "nearest_neighbours_Å": {"Ni–Pt": 2.61, "Ni–Rh": 2.63, "Rh–Rh": 2.63}, "neighbours": {"Ni1": "4 Pt at 2.61 Å, 4 Rh at 2.63 Å and 4 Ni at 2.67 Å [cuboctahedron]", "Ni2": "4 Pt at 2.63 Å, 6 Rh (2 at 2.64, 2 at 2.66 and 2 at 2.68 Å) and 2 Ni at 2.67 Å [cuboctahedron]", "Rh1": "4 Rh at 2.63 Å, 4 Ni at 2.68 Å and 4 Pt at 2.69 Å [cuboctahedron]", "Rh2": "8 Ni (4 at 2.63 and 4 at 2.64 Å) and 4 Pt at 2.64 Å [cuboctahedron]", "Rh3": "4 Rh at 2.63 Å, 4 Ni at 2.66 Å and 4 Pt at 2.71 Å [cuboctahedron]", "Pt": "6 Ni (2 at 2.61 and 4 at 2.63 Å) and 6 Rh (2 at 2.64, 2 at 2.69 and 2 at 2.71 Å) [cuboctahedron]"}, "shortest_distances_of_other_pairs_Å": {"Pt–Pt": 3.69}, "lowest_mixture_of_other_formulas": [{"formula": "NiPt", "space_group": "P4/mmm", "share_of_atoms": 0.375, "formation_energy_eV_per_atom": -0.132, "structure_is_from": "the Materials Project"}, {"formula": "Rh", "share_of_atoms": 0.375}, {"formula": "Ni3Pt", "space_group": "Pm-3m", "share_of_atoms": 0.25, "formation_energy_eV_per_atom": -0.09, "structure_is_from": "the Materials Project"}], "energy_above_that_mixture_meV_per_atom": 35}, "structure": {"cell": {"a": 3.689, "b": 3.761, "c": 7.602}, "sites": [["Ni", "1a", 0, 0, 0], ["Ni", "2r", 0, 0.5, 0.2487], ["Rh", "1c", 0, 0, 0.5], ["Rh", "1f", 0.5, 0.5, 0], ["Rh", "1h", 0.5, 0.5, 0.5], ["Pt", "2s", 0.5, 0, 0.2432]], "relaxed_in": "r²SCAN", "before_relaxation": {"source": "a calculated one from the Alexandria database", "space_group": "Pmmm", "cell": {"a": 3.729, "b": 3.804, "c": 7.624}, "sites": [["Ni", "1a", 0, 0, 0], ["Ni", "2r", 0, 0.5, 0.2478], ["Rh", "1c", 0, 0, 0.5], ["Rh", "1f", 0.5, 0.5, 0], ["Rh", "1h", 0.5, 0.5, 0.5], ["Pt", "2s", 0.5, 0, 0.2451]]}}, "run_times": {"relaxation_and_ground_state": ["The learned potential PET-OMat, first guess at the structure, which DFT may not use (8 atoms): 11 s on 4 vCPUs (AMD EPYC).", "r²SCAN single point, 15 runs (8 atoms): from 11 s (448 k-points, light settings) to 38 s (448 k-points, spin-polarised, light settings) on 4 vCPUs (AMD EPYC), summing to 6.4 min.", "r²SCAN single point (8 atoms, 880 k-points, spin-polarised): 15 s on 16 vCPUs (AMD EPYC).", "r²SCAN relaxation, 3 runs (8 atoms, 5 steps): from 10 s (392 k-points) to 25 s (880 k-points, spin-polarised) on 16 vCPUs (AMD EPYC), summing to 51 s.", "r²SCAN single point with band energies (8 atoms, 880 k-points, bands at 342 k-points, spin-polarised): 29 s on 16 vCPUs (AMD EPYC).", "r²SCAN single point with density of states (8 atoms, 160 k-points, 1,280-point k-mesh for the density of states, spin-polarised): 13 s on 16 vCPUs (AMD EPYC).", "r²SCAN+SOC single point with density of states (8 atoms, 160 k-points, 1,280-point k-mesh for the density of states): 34 s on 16 vCPUs (AMD EPYC).", "Together these used 64 vCPU-minutes."]}}